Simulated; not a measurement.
{"material": "amorphous Nd₀.₇Hf₀.₃O₁.₆₅ on GaN", "family": "amorphous insulators on GaN and silicon carbide", "design": {"channel": "GaN", "host": "Nd", "guest": "Hf", "share": 0.3, "nitrogen": 0}, "what": "one periodic stack of amorphous Nd₀.₇Hf₀.₃O₁.₆₅ and GaN(0001), with two interfaces", "formula": "Ga120Hf11Nd26H18N120O70", "method": "Quenched from the melt with the learned potential PET-MAD, and partly relaxed in r²SCAN (our DFT code) with the channel's inner planes held. The barriers use this stack's line-up, HSE06 edges for the channel, and dielectric-dependent PBE0 edges for the vibrating glass. The channel is two mirrored halves, whose backs are capped with hydrogen and face each other across a gap.", "check_against_measurements": {"summary": "Barriers for holes were compared with 18 photoemission values from three groups, mostly of simple oxides on GaN. A change of insulator within one group's values was 0.63 eV off, against 1.03 eV for predicting no change, but among the metal oxides alone it was hardly better than predicting no change. Barriers for electrons failed the same check (1.6 eV off, no better than no change), and oxynitrides, the interface's own dipole and the other properties are unchecked.", "properties": {"barrier for holes": {"bar": "missed, with an error in a change of 0.63 eV, where 0.5 was allowed and predicting no change gives 1.03", "least_change_taken_as_resolved": "0.65 eV"}}, "failed": {"barrier for electrons": "an error in a change of 1.63 eV, against a bar of 0.50 and 1.60 for predicting no change"}}, "known_limit": "Against 12 measured cases on GaN and SiC, ten of this method's conduction edges were within about 0.8 eV, as often high as low. MgO's was about 3 eV too low, and that of an oxide of Al and Ti 1.5 eV too high. So a change in the barrier for electrons between insulators was no better than predicting none. Where our DFT code holds a lanthanide's 4f shell in the core, it uses pslibrary's PAW files with an added f projector. That projector was set by agreement with VASP, so a repeat in VASP isn't wholly independent.", "caveats": ["The learned potential treated Nd as La. DFT has Nd with its 4f shell in the core, so the edges leave out any 4f levels.", "By our own rule, a cell is partly crystallised if its cations' strongest Bragg peak is over half a perfect crystal's. Glassy ones have 0.15 to 0.4 of it, and some lie between.", "The hybrid's gaps of these glasses can miss those of real films by about 2 eV either way. Silica's is 9.9 eV against a measured 8.9 (Afanas'ev and Stesmans, 2000), and MgO's barriers on GaN are 2.3 eV for holes and 0.1 for electrons, against a measured 1.2 and 2.8 (Supardan and colleagues, 2019)."], "quench_ps": 13.8, "partly_crystallised": false, "strongest_bragg_peak_of_the_cations": 0.31, "barriers_ev": {"electrons": 1.82, "holes": 0.444}, "r2scan_gap_at_one_k_point_ev": 2.298, "largest_force_left_ev_angstrom": 0.033, "structure_from_learned_potential": {"lattice_angstrom": [[9.567, 5.524, 0.0], [-9.567, 5.524, 0.0], [0.0, 0.0, 46.339]], "sites_fractional": [["Ga", 0.0094, 0.5079, 0.6069], ["Ga", 0.1692, 0.8387, 0.6054], ["Ga", 0.9847, 0.9849, 0.6072], ["Ga", 0.1596, 0.3186, 0.6073], ["Ga", 0.3355, 0.661, 0.6047], ["Ga", 0.3391, 0.1663, 0.6046], ["Ga", 0.497, 0.4919, 0.608], ["Ga", 0.6672, 0.8359, 0.5974], ["Ga", 0.5001, 0.9969, 0.6073], ["Ga", 0.6678, 0.3306, 0.606], ["Ga", 0.8358, 0.6637, 0.5978], ["Ga", 0.8305, 0.168, 0.6075], ["N", 0.174, 0.6726, 0.5915], ["N", 0.3385, 0.0001, 0.5912], ["N", 0.1603, 0.1523, 0.5928], ["N", 0.3307, 0.4897, 0.5926], ["N", 0.4989, 0.8304, 0.5906], ["N", 0.5044, 0.3355, 0.5911], ["N", 0.6657, 0.6647, 0.5933], ["N", 0.8326, 0.0034, 0.5909], ["N", 0.6643, 0.1637, 0.5919], ["N", 0.836, 0.4973, 0.5915], ["N", 0.9997, 0.8303, 0.5903], ["N", 0.9996, 0.3336, 0.5933], ["Ga", 0.1673, 0.6675, 0.5496], ["Ga", 0.3346, 0.0003, 0.5495], ["Ga", 0.1662, 0.1651, 0.5502], ["Ga", 0.3324, 0.4977, 0.5501], ["Ga", 0.4974, 0.8336, 0.5484], ["Ga", 0.5006, 0.3334, 0.5495], ["Ga", 0.6646, 0.6644, 0.5481], ["Ga", 0.836, 0.0034, 0.5485], ["Ga", 0.6661, 0.1657, 0.55], ["Ga", 0.8338, 0.497, 0.5487], ["Ga", 0.0025, 0.8354, 0.5483], ["Ga", 0.0003, 0.3334, 0.5505], ["N", 0.0, 0.5, 0.5356], ["N", 0.1667, 0.8333, 0.5356], ["N", 0.0, 0.0, 0.5356], ["N", 0.1667, 0.3333, 0.5356], ["N", 0.3333, 0.6667, 0.5356], ["N", 0.3333, 0.1667, 0.5356], ["N", 0.5, 0.5, 0.5356], ["N", 0.6667, 0.8333, 0.5356], ["N", 0.5, 0.0, 0.5356], ["N", 0.6667, 0.3333, 0.5356], ["N", 0.8333, 0.6667, 0.5356], ["N", 0.8333, 0.1667, 0.5356], ["Ga", 0.0, 0.5, 0.4934], ["Ga", 0.1667, 0.8333, 0.4934], ["Ga", 0.0, 0.0, 0.4934], ["Ga", 0.1667, 0.3333, 0.4934], ["Ga", 0.3333, 0.6667, 0.4934], ["Ga", 0.3333, 0.1667, 0.4934], ["Ga", 0.5, 0.5, 0.4934], ["Ga", 0.6667, 0.8333, 0.4934], ["Ga", 0.5, 0.0, 0.4934], ["Ga", 0.6667, 0.3333, 0.4934], ["Ga", 0.8333, 0.6667, 0.4934], ["Ga", 0.8333, 0.1667, 0.4934], ["N", 0.1667, 0.6667, 0.4796], ["N", 0.3333, 1.0, 0.4796], ["N", 0.1667, 0.1667, 0.4796], ["N", 0.3333, 0.5, 0.4796], ["N", 0.5, 0.8333, 0.4796], ["N", 0.5, 0.3333, 0.4796], ["N", 0.6667, 0.6667, 0.4796], ["N", 0.8333, 1.0, 0.4796], ["N", 0.6667, 0.1667, 0.4796], ["N", 0.8333, 0.5, 0.4796], ["N", 0.0, 0.8333, 0.4796], ["N", 1.0, 0.3333, 0.4796], ["Ga", 0.1667, 0.6667, 0.4373], ["Ga", 0.3333, 1.0, 0.4373], ["Ga", 0.1667, 0.1667, 0.4373], ["Ga", 0.3333, 0.5, 0.4373], ["Ga", 0.5, 0.8333, 0.4373], ["Ga", 0.5, 0.3333, 0.4373], ["Ga", 0.6667, 0.6667, 0.4373], ["Ga", 0.8333, 1.0, 0.4373], ["Ga", 0.6667, 0.1667, 0.4373], ["Ga", 0.8333, 0.5, 0.4373], ["Ga", 0.0, 0.8333, 0.4373], ["Ga", 1.0, 0.3333, 0.4373], ["N", 0.0, 0.5, 0.4235], ["N", 0.1667, 0.8333, 0.4235], ["N", 0.0, 0.0, 0.4235], ["N", 0.1667, 0.3333, 0.4235], ["N", 0.3333, 0.6667, 0.4235], ["N", 0.3333, 0.1667, 0.4235], ["N", 0.5, 0.5, 0.4235], ["N", 0.6667, 0.8333, 0.4235], ["N", 0.5, 0.0, 0.4235], ["N", 0.6667, 0.3333, 0.4235], ["N", 0.8333, 0.6667, 0.4235], ["N", 0.8333, 0.1667, 0.4235], ["Ga", 0.0, 0.5, 0.3813], ["Ga", 0.1667, 0.8333, 0.3813], ["Ga", 0.0, 0.0, 0.3813], ["Ga", 0.1667, 0.3333, 0.3813], ["Ga", 0.3333, 0.6667, 0.3813], ["Ga", 0.3333, 0.1667, 0.3813], ["Ga", 0.5, 0.5, 0.3813], ["Ga", 0.6667, 0.8333, 0.3813], ["Ga", 0.5, 0.0, 0.3813], ["Ga", 0.6667, 0.3333, 0.3813], ["Ga", 0.8333, 0.6667, 0.3813], ["Ga", 0.8333, 0.1667, 0.3813], ["N", 0.1667, 0.6667, 0.3675], ["N", 0.3333, 1.0, 0.3675], ["N", 0.1667, 0.1667, 0.3675], ["N", 0.3333, 0.5, 0.3675], ["N", 0.5, 0.8333, 0.3675], ["N", 0.5, 0.3333, 0.3675], ["N", 0.6667, 0.6667, 0.3675], ["N", 0.8333, 1.0, 0.3675], ["N", 0.6667, 0.1667, 0.3675], ["N", 0.8333, 0.5, 0.3675], ["N", 0.0, 0.8333, 0.3675], ["N", 1.0, 0.3333, 0.3675], ["H", 0.3333, 1.0, 0.3455], ["H", 0.1667, 0.1667, 0.3455], ["H", 0.3333, 0.5, 0.3455], ["H", 0.5, 0.8333, 0.3455], ["H", 0.6667, 0.6667, 0.3455], ["H", 0.6667, 0.1667, 0.3455], ["H", 0.8333, 0.5, 0.3455], ["H", 0.0, 0.8333, 0.3455], ["H", 1.0, 0.3333, 0.3455], ["Ga", 0.9991, 0.4951, 0.9978], ["Ga", 0.1681, 0.8302, 0.0116], ["Ga", 0.9979, 0.0045, 0.9999], ["Ga", 0.1664, 0.336, 0.9998], ["Ga", 0.3343, 0.6709, 0.0023], ["Ga", 0.3275, 0.1646, 0.9979], ["Ga", 0.5022, 0.5031, 0.9981], ["Ga", 0.6692, 0.836, 0.0037], ["Ga", 0.5023, 0.006, 0.0006], ["Ga", 0.666, 0.3332, 0.9963], ["Ga", 0.8398, 0.6664, 0.9983], ["Ga", 0.8306, 0.1672, 0.9985], ["N", 0.1626, 0.6605, 0.0155], ["N", 0.3341, 0.0017, 0.0143], ["N", 0.166, 0.168, 0.0137], ["N", 0.3364, 0.5036, 0.0135], ["N", 0.5011, 0.8385, 0.0151], ["N", 0.498, 0.3316, 0.0115], ["N", 0.6725, 0.6672, 0.0132], ["N", 0.8346, 0.0043, 0.0146], ["N", 0.667, 0.1709, 0.0135], ["N", 0.8327, 0.4979, 0.0121], ["N", 0.0013, 0.8359, 0.0139], ["N", 0.9975, 0.3315, 0.0137], ["Ga", 0.1655, 0.6621, 0.0578], ["Ga", 0.3369, 0.0039, 0.0573], ["Ga", 0.167, 0.1672, 0.0557], ["Ga", 0.3341, 0.4994, 0.0558], ["Ga", 0.5002, 0.8344, 0.0568], ["Ga", 0.5006, 0.3334, 0.0546], ["Ga", 0.667, 0.6655, 0.0558], ["Ga", 0.8342, 0.0021, 0.0564], ["Ga", 0.6681, 0.1685, 0.0556], ["Ga", 0.833, 0.4989, 0.0549], ["Ga", 0.9965, 0.8336, 0.0571], ["Ga", 0.9994, 0.3327, 0.0555], ["N", 0.0, 0.5, 0.0699], ["N", 0.1667, 0.8333, 0.0699], ["N", 0.0, 0.0, 0.0699], ["N", 0.1667, 0.3333, 0.0699], ["N", 0.3333, 0.6667, 0.0699], ["N", 0.3333, 0.1667, 0.0699], ["N", 0.5, 0.5, 0.0699], ["N", 0.6667, 0.8333, 0.0699], ["N", 0.5, 0.0, 0.0699], ["N", 0.6667, 0.3333, 0.0699], ["N", 0.8333, 0.6667, 0.0699], ["N", 0.8333, 0.1667, 0.0699], ["Ga", 0.0, 0.5, 0.1121], ["Ga", 0.1667, 0.8333, 0.1121], ["Ga", 0.0, 0.0, 0.1121], ["Ga", 0.1667, 0.3333, 0.1121], ["Ga", 0.3333, 0.6667, 0.1121], ["Ga", 0.3333, 0.1667, 0.1121], ["Ga", 0.5, 0.5, 0.1121], ["Ga", 0.6667, 0.8333, 0.1121], ["Ga", 0.5, 0.0, 0.1121], ["Ga", 0.6667, 0.3333, 0.1121], ["Ga", 0.8333, 0.6667, 0.1121], ["Ga", 0.8333, 0.1667, 0.1121], ["N", 0.1667, 0.6667, 0.1259], ["N", 0.3333, 1.0, 0.1259], ["N", 0.1667, 0.1667, 0.1259], ["N", 0.3333, 0.5, 0.1259], ["N", 0.5, 0.8333, 0.1259], ["N", 0.5, 0.3333, 0.1259], ["N", 0.6667, 0.6667, 0.1259], ["N", 0.8333, 1.0, 0.1259], ["N", 0.6667, 0.1667, 0.1259], ["N", 0.8333, 0.5, 0.1259], ["N", 0.0, 0.8333, 0.1259], ["N", 1.0, 0.3333, 0.1259], ["Ga", 0.1667, 0.6667, 0.1681], ["Ga", 0.3333, 1.0, 0.1681], ["Ga", 0.1667, 0.1667, 0.1681], ["Ga", 0.3333, 0.5, 0.1681], ["Ga", 0.5, 0.8333, 0.1681], ["Ga", 0.5, 0.3333, 0.1681], ["Ga", 0.6667, 0.6667, 0.1681], ["Ga", 0.8333, 1.0, 0.1681], ["Ga", 0.6667, 0.1667, 0.1681], ["Ga", 0.8333, 0.5, 0.1681], ["Ga", 0.0, 0.8333, 0.1681], ["Ga", 1.0, 0.3333, 0.1681], ["N", 0.0, 0.5, 0.182], ["N", 0.1667, 0.8333, 0.182], ["N", 0.0, 0.0, 0.182], ["N", 0.1667, 0.3333, 0.182], ["N", 0.3333, 0.6667, 0.182], ["N", 0.3333, 0.1667, 0.182], ["N", 0.5, 0.5, 0.182], ["N", 0.6667, 0.8333, 0.182], ["N", 0.5, 0.0, 0.182], ["N", 0.6667, 0.3333, 0.182], ["N", 0.8333, 0.6667, 0.182], ["N", 0.8333, 0.1667, 0.182], ["Ga", 0.0, 0.5, 0.2242], ["Ga", 0.1667, 0.8333, 0.2242], ["Ga", 0.0, 0.0, 0.2242], ["Ga", 0.1667, 0.3333, 0.2242], ["Ga", 0.3333, 0.6667, 0.2242], ["Ga", 0.3333, 0.1667, 0.2242], ["Ga", 0.5, 0.5, 0.2242], ["Ga", 0.6667, 0.8333, 0.2242], ["Ga", 0.5, 0.0, 0.2242], ["Ga", 0.6667, 0.3333, 0.2242], ["Ga", 0.8333, 0.6667, 0.2242], ["Ga", 0.8333, 0.1667, 0.2242], ["N", 0.1667, 0.6667, 0.238], ["N", 0.3333, 1.0, 0.238], ["N", 0.1667, 0.1667, 0.238], ["N", 0.3333, 0.5, 0.238], ["N", 0.5, 0.8333, 0.238], ["N", 0.5, 0.3333, 0.238], ["N", 0.6667, 0.6667, 0.238], ["N", 0.8333, 1.0, 0.238], ["N", 0.6667, 0.1667, 0.238], ["N", 0.8333, 0.5, 0.238], ["N", 0.0, 0.8333, 0.238], ["N", 1.0, 0.3333, 0.238], ["H", 0.3333, 1.0, 0.26], ["H", 0.1667, 0.1667, 0.26], ["H", 0.3333, 0.5, 0.26], ["H", 0.5, 0.8333, 0.26], ["H", 0.6667, 0.6667, 0.26], ["H", 0.6667, 0.1667, 0.26], ["H", 0.8333, 0.5, 0.26], ["H", 0.0, 0.8333, 0.26], ["H", 1.0, 0.3333, 0.26], ["O", 0.3288, 0.9146, 0.7791], ["Nd", 0.2712, 0.7753, 0.6699], ["Hf", 0.6539, 0.5405, 0.8649], ["Nd", 0.695, 0.7202, 0.6761], ["O", 0.0385, 0.3352, 0.8265], ["Hf", 0.4693, 0.1828, 0.8579], ["O", 0.5066, 0.0184, 0.96], ["O", 0.1805, 0.9768, 0.7116], ["O", 0.4986, 0.6173, 0.7084], ["O", 0.3001, 0.1282, 0.9589], ["O", 0.4881, 0.5691, 0.8499], ["O", 0.264, 0.1003, 0.8553], ["O", 0.4622, 0.6964, 0.9149], ["O", 0.8048, 0.1513, 0.6463], ["Nd", 0.5196, 0.5908, 0.801], ["O", 0.0662, 0.9221, 0.9026], ["O", 0.4999, 0.9622, 0.6462], ["O", 0.3592, 0.6591, 0.6438], ["Nd", 0.1521, 0.0629, 0.6665], ["Nd", 0.932, 0.9261, 0.863], ["O", 0.2637, 0.6638, 0.8623], ["O", 0.4925, 0.7954, 0.814], ["O", 0.8403, 0.2913, 0.9054], ["O", 0.5289, 0.4218, 0.7704], ["Hf", 0.9138, 0.6583, 0.815], ["O", 0.9909, 0.1521, 0.8785], ["Nd", 0.2092, 0.8356, 0.8734], ["Nd", 0.775, 0.9186, 0.7965], ["O", 0.3569, 0.3017, 0.6982], ["O", 0.8138, 0.1592, 0.9587], ["O", 0.5191, 0.5157, 0.9586], ["O", 0.2349, 0.3487, 0.9071], ["Hf", 0.5025, 0.9802, 0.8026], ["O", 0.7492, 0.9788, 0.8446], ["O", 0.1647, 0.3424, 0.9608], ["O", 0.8591, 0.5815, 0.8562], ["Nd", 0.004, 0.1704, 0.9306], ["Nd", 0.8898, 0.433, 0.6809], ["O", 0.1303, 0.7063, 0.9151], ["O", 0.0241, 0.072, 0.8177], ["O", 0.72, 0.7446, 0.8826], ["Nd", 0.7547, 0.5729, 0.7413], ["O", 0.8062, 0.2139, 0.7037], ["Hf", 0.5279, 0.7842, 0.7354], ["Hf", 0.0861, 0.2439, 0.7914], ["O", 0.7518, 0.7033, 0.8221], ["O", 0.9151, 0.4979, 0.7309], ["Nd", 0.2975, 0.4699, 0.6734], ["Nd", 0.7055, 0.7036, 0.9325], ["Nd", 0.4028, 0.0451, 0.7331], ["Nd", 0.8401, 0.2097, 0.8548], ["Nd", 0.1235, 0.8923, 0.9454], ["O", 0.368, 0.1879, 0.6437], ["Nd", 0.4436, 0.321, 0.9279], ["Nd", 0.2376, 0.3082, 0.8603], ["Hf", 0.5251, 0.3207, 0.6722], ["O", 0.6594, 0.8409, 0.9641], ["Nd", 0.5338, 0.7998, 0.8671], ["O", 0.094, 0.3875, 0.7618], ["Hf", 0.6132, 0.3117, 0.7938], ["O", 0.1922, 0.1655, 0.7652], ["O", 0.693, 0.1744, 0.8054], ["O", 0.0772, 0.6385, 0.7984], ["O", 0.6843, 0.4839, 0.6942], ["O", 0.6838, 0.3441, 0.6452], ["O", 0.6253, 0.9816, 0.9107], ["O", 0.5173, 0.4947, 0.648], ["O", 0.3713, 0.8254, 0.7193], ["O", 0.6469, 0.9015, 0.6969], ["O", 0.1749, 0.8821, 0.6438], ["Hf", 0.6686, 0.169, 0.93], ["O", 0.9251, 0.9232, 0.6444], ["O", 0.6662, 0.3236, 0.9556], ["O", 0.4382, 0.1432, 0.81], ["O", 0.7949, 0.4923, 0.7883], ["O", 0.1607, 0.5526, 0.6977], ["O", 0.4555, 0.3471, 0.8771], ["O", 0.9142, 0.1008, 0.7659], ["O", 0.0643, 0.8338, 0.837], ["O", 0.9861, 0.988, 0.9602], ["O", 0.0352, 0.5579, 0.6446], ["Nd", 0.2246, 0.5387, 0.9288], ["O", 0.4545, 0.9829, 0.8493], ["Nd", 0.3398, 0.3925, 0.7438], ["Nd", 0.2186, 0.5782, 0.8174], ["O", 0.3712, 0.6242, 0.7601], ["O", 0.3326, 0.7128, 0.9639], ["O", 0.5279, 0.1706, 0.9001], ["O", 0.6169, 0.3664, 0.8374], ["Nd", 0.1949, 0.0059, 0.8034], ["Hf", 0.6586, 0.0685, 0.676], ["Hf", 0.5131, 0.8507, 0.9433], ["O", 0.0187, 0.5001, 0.9589], ["O", 0.5321, 0.1505, 0.6903], ["O", 0.6787, 0.5079, 0.9073], ["O", 0.5965, 0.9585, 0.764], ["Nd", 0.1527, 0.6196, 0.7453], ["O", 0.8521, 0.7706, 0.71], ["O", 0.6669, 0.7483, 0.7599], ["O", 0.9639, 0.8185, 0.7776], ["Nd", 0.8236, 0.2486, 0.7513], ["Nd", 0.9926, 0.9552, 0.7385], ["Nd", 0.8933, 0.52, 0.9222], ["O", 0.2861, 0.3895, 0.8046], ["O", 0.8805, 0.6833, 0.9585], ["O", 0.1513, 0.2816, 0.6462], ["O", 0.6054, 0.2354, 0.7537]]}, "structure_after_r2scan": {"lattice_angstrom": [[9.567, 5.524, 0.0], [-9.567, 5.524, 0.0], [0.0, 0.0, 46.339]], "sites_fractional": [["Ga", 0.0081, 0.5084, 0.6082], ["Ga", 0.1689, 0.839, 0.6066], ["Ga", 0.9869, 0.9877, 0.6074], ["Ga", 0.1598, 0.3188, 0.6082], ["Ga", 0.3345, 0.6608, 0.6056], ["Ga", 0.3393, 0.1677, 0.6053], ["Ga", 0.4972, 0.4932, 0.6089], ["Ga", 0.6682, 0.8371, 0.5984], ["Ga", 0.4983, 0.9964, 0.6083], ["Ga", 0.6677, 0.331, 0.6074], ["Ga", 0.8369, 0.6651, 0.5992], ["Ga", 0.8288, 0.1662, 0.6079], ["N", 0.173, 0.6725, 0.5921], ["N", 0.3375, 0.0007, 0.5917], ["N", 0.1616, 0.1543, 0.5927], ["N", 0.3308, 0.4904, 0.593], ["N", 0.4989, 0.8305, 0.5913], ["N", 0.5052, 0.3368, 0.5918], ["N", 0.6661, 0.6653, 0.5933], ["N", 0.8335, 0.0036, 0.5909], ["N", 0.6628, 0.1637, 0.5924], ["N", 0.8352, 0.4975, 0.592], ["N", 0.0005, 0.8313, 0.5907], ["N", 0.999, 0.3337, 0.594], ["Ga", 0.1672, 0.6677, 0.5502], ["Ga", 0.3344, 0.0004, 0.55], ["Ga", 0.1664, 0.1653, 0.5506], ["Ga", 0.3323, 0.4976, 0.5506], ["Ga", 0.4975, 0.8336, 0.549], ["Ga", 0.5009, 0.3337, 0.5501], ["Ga", 0.6648, 0.6645, 0.5487], ["Ga", 0.8359, 0.0033, 0.5488], ["Ga", 0.6656, 0.1658, 0.5505], ["Ga", 0.8336, 0.4971, 0.5494], ["Ga", 0.0025, 0.8353, 0.5488], ["Ga", 0.0003, 0.3336, 0.5511], ["N", 0.0, 0.5, 0.5356], ["N", 0.1667, 0.8333, 0.5356], ["N", 0.0, 0.0, 0.5356], ["N", 0.1667, 0.3333, 0.5356], ["N", 0.3333, 0.6667, 0.5356], ["N", 0.3333, 0.1667, 0.5356], ["N", 0.5, 0.5, 0.5356], ["N", 0.6667, 0.8333, 0.5356], ["N", 0.5, 0.0, 0.5356], ["N", 0.6667, 0.3333, 0.5356], ["N", 0.8333, 0.6667, 0.5356], ["N", 0.8333, 0.1667, 0.5356], ["Ga", 0.0, 0.5, 0.4934], ["Ga", 0.1667, 0.8333, 0.4934], ["Ga", 0.0, 0.0, 0.4934], ["Ga", 0.1667, 0.3333, 0.4934], ["Ga", 0.3333, 0.6667, 0.4934], ["Ga", 0.3333, 0.1667, 0.4934], ["Ga", 0.5, 0.5, 0.4934], ["Ga", 0.6667, 0.8333, 0.4934], ["Ga", 0.5, 0.0, 0.4934], ["Ga", 0.6667, 0.3333, 0.4934], ["Ga", 0.8333, 0.6667, 0.4934], ["Ga", 0.8333, 0.1667, 0.4934], ["N", 0.1667, 0.6667, 0.4796], ["N", 0.3333, 1.0, 0.4796], ["N", 0.1667, 0.1667, 0.4796], ["N", 0.3333, 0.5, 0.4796], ["N", 0.5, 0.8333, 0.4796], ["N", 0.5, 0.3333, 0.4796], ["N", 0.6667, 0.6667, 0.4796], ["N", 0.8333, 1.0, 0.4796], ["N", 0.6667, 0.1667, 0.4796], ["N", 0.8333, 0.5, 0.4796], ["N", 0.0, 0.8333, 0.4796], ["N", 1.0, 0.3333, 0.4796], ["Ga", 0.1667, 0.6667, 0.4373], ["Ga", 0.3333, 1.0, 0.4373], ["Ga", 0.1667, 0.1667, 0.4373], ["Ga", 0.3333, 0.5, 0.4373], ["Ga", 0.5, 0.8333, 0.4373], ["Ga", 0.5, 0.3333, 0.4373], ["Ga", 0.6667, 0.6667, 0.4373], ["Ga", 0.8333, 1.0, 0.4373], ["Ga", 0.6667, 0.1667, 0.4373], ["Ga", 0.8333, 0.5, 0.4373], ["Ga", 0.0, 0.8333, 0.4373], ["Ga", 1.0, 0.3333, 0.4373], ["N", 0.0, 0.5, 0.4235], ["N", 0.1667, 0.8333, 0.4235], ["N", 0.0, 0.0, 0.4235], ["N", 0.1667, 0.3333, 0.4235], ["N", 0.3333, 0.6667, 0.4235], ["N", 0.3333, 0.1667, 0.4235], ["N", 0.5, 0.5, 0.4235], ["N", 0.6667, 0.8333, 0.4235], ["N", 0.5, 0.0, 0.4235], ["N", 0.6667, 0.3333, 0.4235], ["N", 0.8333, 0.6667, 0.4235], ["N", 0.8333, 0.1667, 0.4235], ["Ga", 0.0, 0.5, 0.3813], ["Ga", 0.1667, 0.8333, 0.3813], ["Ga", 0.0, 0.0, 0.3813], ["Ga", 0.1667, 0.3333, 0.3813], ["Ga", 0.3333, 0.6667, 0.3813], ["Ga", 0.3333, 0.1667, 0.3813], ["Ga", 0.5, 0.5, 0.3813], ["Ga", 0.6667, 0.8333, 0.3813], ["Ga", 0.5, 0.0, 0.3813], ["Ga", 0.6667, 0.3333, 0.3813], ["Ga", 0.8333, 0.6667, 0.3813], ["Ga", 0.8333, 0.1667, 0.3813], ["N", 0.1667, 0.6667, 0.3675], ["N", 0.3333, 1.0, 0.3675], ["N", 0.1667, 0.1667, 0.3675], ["N", 0.3333, 0.5, 0.3675], ["N", 0.5, 0.8333, 0.3675], ["N", 0.5, 0.3333, 0.3675], ["N", 0.6667, 0.6667, 0.3675], ["N", 0.8333, 1.0, 0.3675], ["N", 0.6667, 0.1667, 0.3675], ["N", 0.8333, 0.5, 0.3675], ["N", 0.0, 0.8333, 0.3675], ["N", 1.0, 0.3333, 0.3675], ["H", 0.3333, 1.0, 0.3455], ["H", 0.1667, 0.1667, 0.3455], ["H", 0.3333, 0.5, 0.3455], ["H", 0.5, 0.8333, 0.3455], ["H", 0.6667, 0.6667, 0.3455], ["H", 0.6667, 0.1667, 0.3455], ["H", 0.8333, 0.5, 0.3455], ["H", 0.0, 0.8333, 0.3455], ["H", 1.0, 0.3333, 0.3455], ["Ga", 0.998, 0.4951, 0.9972], ["Ga", 0.168, 0.8314, 0.0102], ["Ga", 0.9976, 0.0071, 0.9989], ["Ga", 0.166, 0.3381, 0.999], ["Ga", 0.3337, 0.6715, 0.0017], ["Ga", 0.3262, 0.1641, 0.9968], ["Ga", 0.5005, 0.5021, 0.9977], ["Ga", 0.6684, 0.8363, 0.0028], ["Ga", 0.5024, 0.0068, 0.0003], ["Ga", 0.6648, 0.3336, 0.9958], ["Ga", 0.8383, 0.6675, 0.9974], ["Ga", 0.83, 0.1685, 0.9974], ["N", 0.1619, 0.6615, 0.0151], ["N", 0.3339, 0.0025, 0.014], ["N", 0.1661, 0.1696, 0.0132], ["N", 0.3363, 0.5048, 0.0134], ["N", 0.501, 0.839, 0.0149], ["N", 0.4968, 0.3311, 0.0113], ["N", 0.6714, 0.6675, 0.0129], ["N", 0.8335, 0.0049, 0.0141], ["N", 0.6673, 0.1721, 0.0132], ["N", 0.8321, 0.4995, 0.0117], ["N", 0.001, 0.8373, 0.0131], ["N", 0.9965, 0.3319, 0.0135], ["Ga", 0.1653, 0.6625, 0.0572], ["Ga", 0.3366, 0.0038, 0.0568], ["Ga", 0.1671, 0.1676, 0.0552], ["Ga", 0.334, 0.4996, 0.0555], ["Ga", 0.5003, 0.8345, 0.0565], ["Ga", 0.5002, 0.333, 0.0542], ["Ga", 0.6669, 0.6656, 0.0553], ["Ga", 0.834, 0.0023, 0.0559], ["Ga", 0.6683, 0.1688, 0.0552], ["Ga", 0.8327, 0.499, 0.0544], ["Ga", 0.9967, 0.8338, 0.0564], ["Ga", 0.9991, 0.3326, 0.0551], ["N", 0.0, 0.5, 0.0699], ["N", 0.1667, 0.8333, 0.0699], ["N", 0.0, 0.0, 0.0699], ["N", 0.1667, 0.3333, 0.0699], ["N", 0.3333, 0.6667, 0.0699], ["N", 0.3333, 0.1667, 0.0699], ["N", 0.5, 0.5, 0.0699], ["N", 0.6667, 0.8333, 0.0699], ["N", 0.5, 0.0, 0.0699], ["N", 0.6667, 0.3333, 0.0699], ["N", 0.8333, 0.6667, 0.0699], ["N", 0.8333, 0.1667, 0.0699], ["Ga", 0.0, 0.5, 0.1121], ["Ga", 0.1667, 0.8333, 0.1121], ["Ga", 0.0, 0.0, 0.1121], ["Ga", 0.1667, 0.3333, 0.1121], ["Ga", 0.3333, 0.6667, 0.1121], ["Ga", 0.3333, 0.1667, 0.1121], ["Ga", 0.5, 0.5, 0.1121], ["Ga", 0.6667, 0.8333, 0.1121], ["Ga", 0.5, 0.0, 0.1121], ["Ga", 0.6667, 0.3333, 0.1121], ["Ga", 0.8333, 0.6667, 0.1121], ["Ga", 0.8333, 0.1667, 0.1121], ["N", 0.1667, 0.6667, 0.1259], ["N", 0.3333, 1.0, 0.1259], ["N", 0.1667, 0.1667, 0.1259], ["N", 0.3333, 0.5, 0.1259], ["N", 0.5, 0.8333, 0.1259], ["N", 0.5, 0.3333, 0.1259], ["N", 0.6667, 0.6667, 0.1259], ["N", 0.8333, 1.0, 0.1259], ["N", 0.6667, 0.1667, 0.1259], ["N", 0.8333, 0.5, 0.1259], ["N", 0.0, 0.8333, 0.1259], ["N", 1.0, 0.3333, 0.1259], ["Ga", 0.1667, 0.6667, 0.1681], ["Ga", 0.3333, 1.0, 0.1681], ["Ga", 0.1667, 0.1667, 0.1681], ["Ga", 0.3333, 0.5, 0.1681], ["Ga", 0.5, 0.8333, 0.1681], ["Ga", 0.5, 0.3333, 0.1681], ["Ga", 0.6667, 0.6667, 0.1681], ["Ga", 0.8333, 1.0, 0.1681], ["Ga", 0.6667, 0.1667, 0.1681], ["Ga", 0.8333, 0.5, 0.1681], ["Ga", 0.0, 0.8333, 0.1681], ["Ga", 1.0, 0.3333, 0.1681], ["N", 0.0, 0.5, 0.182], ["N", 0.1667, 0.8333, 0.182], ["N", 0.0, 0.0, 0.182], ["N", 0.1667, 0.3333, 0.182], ["N", 0.3333, 0.6667, 0.182], ["N", 0.3333, 0.1667, 0.182], ["N", 0.5, 0.5, 0.182], ["N", 0.6667, 0.8333, 0.182], ["N", 0.5, 0.0, 0.182], ["N", 0.6667, 0.3333, 0.182], ["N", 0.8333, 0.6667, 0.182], ["N", 0.8333, 0.1667, 0.182], ["Ga", 0.0, 0.5, 0.2242], ["Ga", 0.1667, 0.8333, 0.2242], ["Ga", 0.0, 0.0, 0.2242], ["Ga", 0.1667, 0.3333, 0.2242], ["Ga", 0.3333, 0.6667, 0.2242], ["Ga", 0.3333, 0.1667, 0.2242], ["Ga", 0.5, 0.5, 0.2242], ["Ga", 0.6667, 0.8333, 0.2242], ["Ga", 0.5, 0.0, 0.2242], ["Ga", 0.6667, 0.3333, 0.2242], ["Ga", 0.8333, 0.6667, 0.2242], ["Ga", 0.8333, 0.1667, 0.2242], ["N", 0.1667, 0.6667, 0.238], ["N", 0.3333, 1.0, 0.238], ["N", 0.1667, 0.1667, 0.238], ["N", 0.3333, 0.5, 0.238], ["N", 0.5, 0.8333, 0.238], ["N", 0.5, 0.3333, 0.238], ["N", 0.6667, 0.6667, 0.238], ["N", 0.8333, 1.0, 0.238], ["N", 0.6667, 0.1667, 0.238], ["N", 0.8333, 0.5, 0.238], ["N", 0.0, 0.8333, 0.238], ["N", 1.0, 0.3333, 0.238], ["H", 0.3333, 1.0, 0.26], ["H", 0.1667, 0.1667, 0.26], ["H", 0.3333, 0.5, 0.26], ["H", 0.5, 0.8333, 0.26], ["H", 0.6667, 0.6667, 0.26], ["H", 0.6667, 0.1667, 0.26], ["H", 0.8333, 0.5, 0.26], ["H", 0.0, 0.8333, 0.26], ["H", 1.0, 0.3333, 0.26], ["O", 0.3202, 0.9241, 0.7793], ["Nd", 0.2629, 0.7657, 0.6712], ["Hf", 0.6472, 0.5416, 0.8651], ["Nd", 0.6813, 0.7159, 0.6794], ["O", 0.0399, 0.3379, 0.8292], ["Hf", 0.4587, 0.1855, 0.858], ["O", 0.5085, 0.0192, 0.9602], ["O", 0.1765, 0.9916, 0.7128], ["O", 0.4879, 0.6139, 0.7098], ["O", 0.2981, 0.1257, 0.9579], ["O", 0.4886, 0.576, 0.8495], ["O", 0.253, 0.1061, 0.854], ["O", 0.4584, 0.6948, 0.9148], ["O", 0.7913, 0.1362, 0.646], ["Nd", 0.5164, 0.5992, 0.8008], ["O", 0.0631, 0.9241, 0.9001], ["O", 0.489, 0.959, 0.6471], ["O", 0.3499, 0.6544, 0.6447], ["Nd", 0.1543, 0.0616, 0.6671], ["Nd", 0.9211, 0.9222, 0.8615], ["O", 0.2589, 0.6655, 0.8634], ["O", 0.4817, 0.7953, 0.8143], ["O", 0.8319, 0.2954, 0.9039], ["O", 0.528, 0.4314, 0.7706], ["Hf", 0.9121, 0.6673, 0.8134], ["O", 0.9846, 0.146, 0.8795], ["Nd", 0.1991, 0.835, 0.8722], ["Nd", 0.7633, 0.9276, 0.7964], ["O", 0.3534, 0.3081, 0.699], ["O", 0.8139, 0.1626, 0.9577], ["O", 0.5147, 0.5096, 0.9583], ["O", 0.2246, 0.3546, 0.907], ["Hf", 0.4912, 0.9822, 0.8032], ["O", 0.7384, 0.9762, 0.845], ["O", 0.1643, 0.3513, 0.9604], ["O", 0.8509, 0.5929, 0.8551], ["Nd", 0.0044, 0.1791, 0.9302], ["Nd", 0.8823, 0.4392, 0.6831], ["O", 0.1188, 0.7047, 0.9149], ["O", 0.0104, 0.0722, 0.8173], ["O", 0.7152, 0.7467, 0.8833], ["Nd", 0.7502, 0.5792, 0.7426], ["O", 0.7997, 0.2198, 0.7032], ["Hf", 0.5172, 0.7837, 0.7367], ["Hf", 0.0792, 0.2469, 0.7916], ["O", 0.7538, 0.7218, 0.8197], ["O", 0.9079, 0.4999, 0.732], ["Nd", 0.293, 0.468, 0.6744], ["Nd", 0.6904, 0.6936, 0.9317], ["Nd", 0.3912, 0.0412, 0.7336], ["Nd", 0.8375, 0.2057, 0.8555], ["Nd", 0.1101, 0.8932, 0.943], ["O", 0.3674, 0.1916, 0.6443], ["Nd", 0.4371, 0.3203, 0.9269], ["Nd", 0.2221, 0.3019, 0.8605], ["Hf", 0.5199, 0.3219, 0.6739], ["O", 0.6562, 0.8376, 0.9632], ["Nd", 0.5259, 0.7978, 0.8667], ["O", 0.077, 0.3885, 0.7633], ["Hf", 0.6089, 0.3148, 0.7944], ["O", 0.1872, 0.1707, 0.7664], ["O", 0.6881, 0.1742, 0.8067], ["O", 0.074, 0.6384, 0.7981], ["O", 0.6812, 0.4876, 0.6954], ["O", 0.6816, 0.3432, 0.6468], ["O", 0.6167, 0.9825, 0.9098], ["O", 0.5161, 0.5004, 0.6489], ["O", 0.3548, 0.8219, 0.72], ["O", 0.6334, 0.8992, 0.6977], ["O", 0.175, 0.8799, 0.6452], ["Hf", 0.6614, 0.1699, 0.9289], ["O", 0.9342, 0.9317, 0.6447], ["O", 0.6637, 0.3254, 0.9553], ["O", 0.4326, 0.1478, 0.811], ["O", 0.7882, 0.4957, 0.7884], ["O", 0.1541, 0.5455, 0.6982], ["O", 0.4437, 0.3479, 0.8771], ["O", 0.9066, 0.1046, 0.7651], ["O", 0.0614, 0.8392, 0.8364], ["O", 0.9862, 0.9983, 0.9593], ["O", 0.0277, 0.5598, 0.6458], ["Nd", 0.2204, 0.5463, 0.9278], ["O", 0.4365, 0.9794, 0.8501], ["Nd", 0.3382, 0.3966, 0.7455], ["Nd", 0.2119, 0.576, 0.8189], ["O", 0.3619, 0.6212, 0.7612], ["O", 0.3312, 0.7139, 0.9636], ["O", 0.5154, 0.1724, 0.9011], ["O", 0.6124, 0.3667, 0.8384], ["Nd", 0.1901, 0.014, 0.804], ["Hf", 0.6501, 0.0685, 0.6766], ["Hf", 0.5114, 0.8511, 0.9426], ["O", 0.0134, 0.5007, 0.9584], ["O", 0.5231, 0.1503, 0.6915], ["O", 0.6715, 0.5033, 0.9072], ["O", 0.5844, 0.9572, 0.7647], ["Nd", 0.1433, 0.6145, 0.7466], ["O", 0.844, 0.7749, 0.712], ["O", 0.6582, 0.7517, 0.7608], ["O", 0.9671, 0.8205, 0.7768], ["Nd", 0.8171, 0.2526, 0.751], ["Nd", 0.988, 0.9597, 0.7401], ["Nd", 0.8857, 0.5201, 0.9224], ["O", 0.2802, 0.3975, 0.8042], ["O", 0.874, 0.6877, 0.9573], ["O", 0.1538, 0.281, 0.6468], ["O", 0.594, 0.229, 0.7553]]}, "definitions": "The barrier for holes is the channel's valence edge less the insulator's, and that for electrons is the insulator's conduction edge less the channel's. By our own rule, the glass's valence edge passes over one filled level for every 20 anions, which in oxides usually puts it 0.2 to 0.7 eV under the highest, and with nitrogen can put it further. Its conduction edge passes over up to as many empty levels that are spread over fewer than ten atoms.", "run_times": ["r²SCAN and HSE06 on the channel's crystal in our DFT code (4 atoms): 11 s on 16 vCPUs (Intel Xeon).", "melt, quench and vibrations of the glass with PET-MAD, 6 runs (98 atoms): 1,223 to 2,092 s each on 4 vCPUs (AMD EPYC, Intel Xeon).", "r²SCAN relaxation of the glass in our DFT code, 6 runs (98 atoms): 242 to 1,511 s each on 16 vCPUs (Intel Xeon).", "levels of the glass in our DFT code, once with HSE06 and twice with dielectric-dependent PBE0, 6 runs (98 atoms): 516 to 1,019 s each on 16 vCPUs (Intel Xeon).", "melt and quench of the insulator on the channel with PET-MAD, 10 runs (275 atoms): 570 to 1,276 s each on 16 vCPUs (AMD EPYC, Intel Xeon).", "r²SCAN relaxation of the stack in our DFT code, 10 runs (365 atoms): 674 to 1,473 s each on 16 vCPUs (Intel Xeon)."]}